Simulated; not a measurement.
{"formula": "Cs2TlNpCl6", "space_group": "Pmmn", "property": "magnetic ordering temperature, exchange couplings and magnons", "method": {"name": "r²SCAN+U (U = 1 eV on Np) fit to collinear orders' energies, with a classical Monte Carlo", "program": "The DFT code and UppASD 6.0.2", "known_error": "Our tests had too few crystals with such spins to give its error."}, "notes": ["These values belong to the calculated collinear order, which may well not be the real one, and another order would have others.", "The couplings are from the energies of collinear orders, with the relaxed crystal held. 13 runs were made, in cells of up to 40 atoms. The k-meshes have 8 to 18 points.", "The remaining notes are on the crystal's structure and ground state.", "The ground state's moments on neptunium are the spins alone, without the orbital moments that spin–orbit coupling brings. The real moments on neptunium, and their order, may be quite different, or they may vanish.", "With spin–orbit coupling a gap in r²SCAN+U is usually too narrow, so it needn't be nearer the real one than the gap without.", "r²SCAN+U can choose the wrong magnetic order, or give one to a crystal that really has none."], "caution": "Some of these results are doubtful; see the notes after them.", "structure": {"origin_choice": 2, "cell": {"a": 7.882, "b": 11.533, "c": 8.688}, "sites": [["Cs", "4e", 0.25, 0.0309, 0.1978], ["Tl", "2a", 0.25, 0.25, 0.7104], ["Np", "2b", 0.25, 0.75, 0.7855], ["Cl", "4e", 0.25, 0.512, 0.796], ["Cl", "4f", 0.0117, 0.25, 0.4193], ["Cl", "4f", 0.5072, 0.25, 0.9858]], "relaxed_in": "r²SCAN+U (U = 1 eV on Np)", "starting_structure": "a calculated one from the Alexandria database"}, "values": {"curie_temperature_K": null}, "ground_state": {"method": "r²SCAN+U", "program": "dft", "energy_above_hull_meV_per_atom": 34, "magnetic_order": "ferromagnetic", "kind_of_order_is_decided_in_this_method": false}, "notes_on_the_results": {"notes": ["The fit is too poor for any of the figures below to be given as a value. Such a misfit comes from couplings of more than two spins, from orbitals that are filled differently in different orders, or from longer couplings than could be fitted.", "They are fitted to E = −Σ J e·e over pairs of unit vectors, so a positive J favours parallel spins. There are 4 couplings, out to 8.7 Å, which take in those of longer bonds. Of the couplings, 3 are too small to tell from none, and taken as none. The fit misses the energies by 0.02 meV per spin, where those energies span 0.04 meV per spin. The spins are Np 4.0 μB, by the orders' net moments. Spin–orbit coupling is left out, and the functional describes the f moments of Np badly, so what follows may be far from the truth.", "No coupling reaches 0.01 meV, so its spins are as good as free, and there are no values.", "The remaining notes are on the crystal's structure and ground state.", "The magnetic order is undecided, since the lowest states are too close to rank with confidence. The spins lie 7.9 Å or more apart and hardly couple, so they would be paramagnetic at all but the lowest temperatures."]}, "run_times": {"this_property": ["r²SCAN+U single point, 2 runs (20 atoms, 18 k-points, spin-polarised): 1.9 to 3.4 min each on 4 vCPUs (Intel Xeon).", "r²SCAN+U single point, 11 runs (40 atoms, spin-polarised): from 27 s to 1.8 min (both of those: 8 k-points) on 16 vCPUs, summing to 12 min.", "Together these used 3.6 vCPU-hours."]}}